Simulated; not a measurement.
{"material": "ZrO2 with Al on 12.5% of the cation sites and Ta on 12.5% of the cation sites, stress-free", "series": ["Fluorite oxides with 4 Al on cation sites and 4 Ta on cation sites, in a cell of 32 formula units, stress-free: the host changes", "ZrO2 with n Al on cation sites and n Ta on cation sites, in a cell of 32 formula units, stress-free: the number n changes", "ZrO2 with 4 X on cation sites and 4 Ta on cation sites, in a cell of 32 formula units, stress-free: the element X changes"], "method": "Plane-wave PAW DFT in our DFT code, with static nuclei, in a neutral periodic cell of 32 formula units, Zr24Al4Ta4O64. Structures were searched with the learned potential PET-MAD, which also proposed the steps, and relaxed on r²SCAN+rVV10's forces at the k-point (¼, ¼, ¼). Values in r²SCAN, PBEsol and LDA are each relaxed again in that functional, on its own lattice, and HSE06's are single points on the r²SCAN+rVV10 structures. Energies, gaps and charges are taken on four k-points that include Γ, after a search for lower electronic states, which also tries spin in the main method, and in the others if the gap is narrow. A gap is between the last filled and the first empty level there, a defect's included. The smooth cutoff is centred at 570 eV, or 510 eV in HSE06. The cell's edges are free and its angles held, but for the monoclinic phase's own. The polar phase's long axis is a, its polar and spacer layers alternate along b, and its polar axis is c. Space groups are those of the pure oxides. Each phase was tested for a plateau by relaxing its atoms further, towards 0.001 eV/Å, and then its cell if they moved, and any fall of over 0.5 meV per formula unit was kept. The cations are in one fixed quasi-random arrangement. Coordinations are Hoppe's effective ones, with their weighted bond lengths. The search for the tetragonal phase leans against forms in which Hf and Zr lose their eighth bond, and of two searches for a sevenfold phase, one that keeps it whole is preferred to one that half collapses. Two cells' levels are lined up by the mean electrostatic potential at their O atoms. There is no vibrational, surface or interface energy.", "known_errors": ["The checks against measurements give mean differences, for r²SCAN+rVV10 unless another method is named. Our marks were set beforehand. A value's is in brackets, and changes between compositions or stresses have to be within 50% of their size, with 80% going the right way.", "The polar phase's lattice constants, against measured ones of HfO2 with Ce, Y or Zr and of ZrO2: 0.6% off on 16 values (mark 1%). This met our marks.", "The HSE06 gap, against a film of Hf0.5Zr0.5O2: 6% too high on 1 value (mark 10%). This met our marks.", "The tetragonal phase's energy over the monoclinic's at 0 K, against the heats of that change in hot HfO2 and ZrO2: 28% too high on 2 values (mark 30%); the change is 98% off. This missed our marks.", "Whether the dopants with which one lab found a high remanent polarisation (Y, La, Sr, Ba, Nd, Sm and Er) favour polar over monoclinic HfO2, at 6.25%, more than those with a low one (Al, Ga, In, Mg, Co and Ni): 42 of 42 pairs go the right way. This met our marks. The order within either group wasn't tested.", "Which way HfO2's phases move with more Y, Sr, Ba, Mg or Ce, against experiment: 5 of 6 go the right way. This met our marks. The wrong one is Mg's.", "Other dopants weren't checked, nor the effects of vacancies or strain.", "VASP's r²SCAN+rVV10 differs by 6% on 23 energies (of 36 meV per formula unit on average).", "In undoped crystals, on 33 energies (of 47 meV per formula unit on average), the differences from the RPA are 6% for r²SCAN+rVV10, 33% for r²SCAN, 13% for PBEsol, 35% for LDA and 50% for HSE06.", "A doped cell's stress-free phases are searched twice, the second time harder. So a lower form may remain.", "Another quasi-random arrangement of the dopants changed 84 energies between phases by 24% on average, and 28 meV per formula unit at most."], "doubts": ["Some of these results are doubtful; see the notes after them."], "energy_over_the_polar_phase_meV_per_formula_unit": {"monoclinic (P2₁/c)": {"r²SCAN+rVV10": -43.1, "r²SCAN": -51.4, "PBEsol": -58.9, "LDA": -52.2, "HSE06": -61.9, "methods_agree_on_the_sign": "yes"}, "antipolar orthorhombic (Pbca)": {"r²SCAN+rVV10": 25.4, "r²SCAN": 37.9, "PBEsol": 21.5, "LDA": 13.7, "HSE06": 42.7, "methods_agree_on_the_sign": "yes"}, "tetragonal (P4₂/nmc)": {"r²SCAN+rVV10": -22.7, "PBEsol": -17.7, "LDA": -25.3, "HSE06": -17.8, "methods_agree_on_the_sign": "yes among these, but there is no value in r²SCAN"}}, "lowest_of_these": {"r²SCAN+rVV10": "monoclinic", "r²SCAN": "monoclinic", "PBEsol": "monoclinic", "LDA": "monoclinic", "HSE06": "monoclinic"}, "r²SCAN+rVV10_over_the_polar_phase_in_two_other_quasi_random_arrangements_searched_once_meV_per_formula_unit": [{"monoclinic": -25.5, "antipolar": 35.4, "tetragonal": -26.0}, "no polar phase was found"], "changes": {"from": "ZrO2, stress-free", "the monoclinic (P2₁/c) phase's energy over the polar phase's, in meV per formula unit": {"r²SCAN+rVV10": -8.9, "r²SCAN": -1.0, "PBEsol": -6.2, "LDA": -12.7, "HSE06": 0.8, "methods_agree_on_the_sign": "too close to tell"}, "the antipolar orthorhombic (Pbca) phase's energy over the polar phase's, in meV per formula unit": {"r²SCAN+rVV10": 39.2, "r²SCAN": 47.9, "PBEsol": 32.7, "LDA": 26.9, "HSE06": 50.1, "methods_agree_on_the_sign": "yes"}, "the tetragonal (P4₂/nmc) phase's energy over the polar phase's, in meV per formula unit": {"r²SCAN+rVV10": -49.5, "PBEsol": -43.7, "LDA": -35.4, "HSE06": -49.5, "methods_agree_on_the_sign": "yes among these, but there is no value in r²SCAN"}, "the polar phase's gap, in eV": {"r²SCAN+rVV10": -0.33, "r²SCAN": -0.28, "PBEsol": -0.3, "LDA": -0.41, "HSE06": -0.32, "methods_agree_on_the_sign": "yes"}, "the polar phase's last filled and first empty levels, in eV": {"HSE06": [0.2, -0.12]}}, "phases": {"polar orthorhombic (Pca2₁)": {"search": "PET-MAD relaxed 51 starts, of which 50 kept this phase, and r²SCAN+rVV10 refined 3.", "r²SCAN+rVV10": {"a_b_c_A": [5.304, 4.975, 5.04], "volume_per_cation_site_A3": 33.25, "by_element": {"Al": {"coordination": 5.4, "bond_A": 1.929, "bader_charge_e": 2.6}, "Zr": {"coordination": 6.3, "bond_A": 2.124, "bader_charge_e": 2.69}, "Ta": {"coordination": 6.0, "bond_A": 2.013, "bader_charge_e": 3.03}, "O": {"coordination": 3.0, "bond_A": 2.079, "bader_charge_e": -1.36}}, "mean_anion_shifts_from_fluorite_A": {"tetragonal_along_a": 0.415, "polar_along_c": 0.209, "antipolar_along_c": 0.273}, "rms_shift_from_the_pure_phase_A": 0.2}, "r²SCAN": {"a_b_c_A": [5.34, 4.984, 5.056]}, "PBEsol": {"a_b_c_A": [5.285, 4.97, 5.029]}, "LDA": {"a_b_c_A": [5.206, 4.936, 4.979]}, "gap_eV": {"r²SCAN+rVV10": 4.07, "r²SCAN": 4.12, "PBEsol": 3.57, "LDA": 3.49, "HSE06": 5.2}}, "monoclinic (P2₁/c)": {"search": "PET-MAD relaxed 51 starts, of which 51 kept this phase, and r²SCAN+rVV10 refined 2.", "r²SCAN+rVV10": {"a_b_c_A": [5.305, 5.07, 5.094], "angles_deg": [90.0, 90.0, 98.3], "volume_per_cation_site_A3": 33.9, "by_element": {"Al": {"coordination": 5.2, "bond_A": 1.926, "bader_charge_e": 2.6}, "Zr": {"coordination": 6.5, "bond_A": 2.127, "bader_charge_e": 2.68}, "Ta": {"coordination": 6.3, "bond_A": 2.029, "bader_charge_e": 3.03}, "O": {"coordination": 3.2, "bond_A": 2.09, "bader_charge_e": -1.36}}}, "r²SCAN": {"a_b_c_A": [5.328, 5.086, 5.1], "angles_deg": [90.0, 90.0, 98.4]}, "PBEsol": {"a_b_c_A": [5.285, 5.062, 5.098], "angles_deg": [90.0, 90.0, 98.6]}, "LDA": {"a_b_c_A": [5.231, 5.021, 5.069], "angles_deg": [90.0, 90.0, 98.6]}, "gap_eV": {"r²SCAN+rVV10": 3.83, "r²SCAN": 3.89, "PBEsol": 3.29, "LDA": 3.24, "HSE06": 4.92}, "last_filled_and_first_empty_levels'_shifts_from_the_polar_phase_eV": {"HSE06": [0.02, -0.26]}}, "antipolar orthorhombic (Pbca)": {"search": "PET-MAD relaxed 51 starts, of which 51 kept this phase, and r²SCAN+rVV10 refined 5.", "r²SCAN+rVV10": {"a_b_c_A": [5.193, 4.96, 5.034], "volume_per_cation_site_A3": 32.42, "by_element": {"Al": {"coordination": 5.2, "bond_A": 1.947, "bader_charge_e": 2.6}, "Zr": {"coordination": 6.8, "bond_A": 2.141, "bader_charge_e": 2.69}, "Ta": {"coordination": 6.7, "bond_A": 2.045, "bader_charge_e": 3.03}, "O": {"coordination": 3.3, "bond_A": 2.099, "bader_charge_e": -1.36}}}, "r²SCAN": {"a_b_c_A": [5.209, 4.973, 5.054]}, "PBEsol": {"a_b_c_A": [5.185, 4.954, 5.024]}, "LDA": {"a_b_c_A": [5.146, 4.918, 4.98]}, "gap_eV": {"r²SCAN+rVV10": 3.82, "r²SCAN": 3.84, "PBEsol": 3.36, "LDA": 3.36, "HSE06": 4.95}, "last_filled_and_first_empty_levels'_shifts_from_the_polar_phase_eV": {"HSE06": [0.01, -0.24]}}, "tetragonal (P4₂/nmc)": {"search": "PET-MAD relaxed 83 starts, of which 62 kept this phase, and r²SCAN+rVV10 refined 10.", "r²SCAN+rVV10": {"a_b_c_A": [5.252, 5.038, 5.007], "volume_per_cation_site_A3": 33.12, "by_element": {"Al": {"coordination": 4.6, "bond_A": 1.862, "bader_charge_e": 2.59}, "Zr": {"coordination": 6.3, "bond_A": 2.126, "bader_charge_e": 2.69}, "Ta": {"coordination": 5.8, "bond_A": 2.001, "bader_charge_e": 3.03}, "O": {"coordination": 2.9, "bond_A": 2.067, "bader_charge_e": -1.36}}, "rms_shift_from_the_pure_phase_A": 0.29, "share_of_Hf_and_Zr_with_eight_bonds_of_those_that_vacancies_allow": 0.5}, "PBEsol": {"a_b_c_A": [5.226, 5.033, 5.0]}, "LDA": {"a_b_c_A": [5.147, 4.997, 4.963]}, "gap_eV": {"r²SCAN+rVV10": 4.21, "PBEsol": 3.73, "LDA": 3.61, "HSE06": 5.35}, "last_filled_and_first_empty_levels'_shifts_from_the_polar_phase_eV": {"HSE06": [-0.16, 0.0]}}, "non-polar orthorhombic (Pbcn)": {"search": "PET-MAD relaxed 51 starts, of which 50 kept this phase, and r²SCAN+rVV10 refined 2.", "not_found": "In r²SCAN+rVV10 it relaxed to a structure nearer to the tetragonal phase. It ended 0.30 Å rms from the pure tetragonal phase, with 0 atoms over 0.7 Å from its sites, and 23% of the way to the polar phase. That end lies at -3.8 meV per formula unit from the polar phase."}}, "r²SCAN+rVV10_structure_of_the_polar_phase": {"cell_A": [[10.609, 0.0, 0.0], [0.0, 9.95, 0.0], [0.0, 0.0, 10.08]], "fractional_positions": {"Al": "0.0350 0.0020 0.0062; 0.4685 0.2579 0.2775; 0.5278 0.4939 0.5156; 0.8083 0.7740 0.9970", "Zr": "0.0132 0.0102 0.4936; 0.9884 0.2365 0.2422; 0.9842 0.2370 0.7508; 0.0168 0.5069 0.0028; 0.0065 0.5054 0.4963; 0.9854 0.7502 0.2400; 0.9795 0.7496 0.7476; 0.2442 0.0124 0.2473; 0.2306 0.0087 0.7517; 0.2732 0.2422 0.0044; 0.2669 0.2516 0.5024; 0.2285 0.5056 0.7472; 0.2662 0.7448 0.9916; 0.2580 0.7449 0.4996; 0.5138 0.0023 0.0099; 0.5132 0.0156 0.4892; 0.4867 0.2390 0.7482; 0.5146 0.5050 0.0027; 0.4832 0.7369 0.2523; 0.7358 0.0045 0.2430; 0.7302 0.9943 0.7594; 0.7663 0.2398 0.9941; 0.7615 0.2373 0.4962; 0.7594 0.7398 0.4912", "Ta": "0.2319 0.5110 0.2507; 0.4812 0.7340 0.7402; 0.7103 0.4934 0.2577; 0.7309 0.5135 0.7515", "O": "0.1491 0.1449 0.1263; 0.1136 0.1470 0.3735; 0.1375 0.1441 0.6252; 0.0988 0.1300 0.8795; 0.0705 0.4132 0.1809; 0.1824 0.4151 0.4194; 0.0670 0.4037 0.6687; 0.1845 0.4051 0.9261; 0.1493 0.6403 0.1274; 0.0994 0.6392 0.3701; 0.1334 0.6411 0.6221; 0.1031 0.6414 0.8736; 0.0738 0.9112 0.1646; 0.1787 0.9074 0.4156; 0.0721 0.9043 0.6634; 0.1792 0.9071 0.9253; 0.4055 0.1290 0.1347; 0.3646 0.1245 0.3748; 0.3857 0.1019 0.6258; 0.3576 0.1051 0.8797; 0.3180 0.3549 0.1907; 0.4351 0.3593 0.4359; 0.3179 0.3404 0.6823; 0.4363 0.3420 0.9268; 0.3858 0.6038 0.1217; 0.3370 0.6234 0.3582; 0.4025 0.6061 0.6077; 0.3556 0.6084 0.8643; 0.3295 0.8556 0.1559; 0.4223 0.8513 0.4191; 0.3165 0.8306 0.6827; 0.4363 0.8367 0.9101; 0.6573 0.1239 0.1092; 0.6055 0.1551 0.3628; 0.6357 0.1342 0.6223; 0.6023 0.1311 0.8733; 0.5655 0.3853 0.1869; 0.6783 0.4109 0.4312; 0.5712 0.4077 0.6739; 0.6845 0.4105 0.9155; 0.6397 0.6246 0.1351; 0.5907 0.6254 0.3854; 0.6413 0.6379 0.6276; 0.5882 0.6257 0.8571; 0.5688 0.9009 0.1801; 0.6748 0.9068 0.4216; 0.5620 0.8891 0.6700; 0.6868 0.8867 0.9269; 0.9093 0.1133 0.1003; 0.8628 0.1080 0.3630; 0.8887 0.1152 0.6133; 0.8433 0.1263 0.8533; 0.8176 0.3600 0.1760; 0.9280 0.3402 0.4225; 0.8119 0.3577 0.6752; 0.9306 0.3525 0.9206; 0.9006 0.6364 0.0949; 0.8444 0.6038 0.3537; 0.8812 0.6060 0.6198; 0.8325 0.6380 0.8615; 0.8196 0.8478 0.1634; 0.9253 0.8426 0.4173; 0.8201 0.8478 0.6599; 0.9375 0.8700 0.9183"}}, "notes_on_the_results": {"doubts": ["The cell that is listed as tetragonal is so only on average. It has distorted with the cell's own period, and only 50% of the Hf and Zr that could have eight bonds keep them. An undistorted tetragonal phase would lie higher.", "In r²SCAN, the tetragonal phase relaxed to a structure nearer to the Pbcn phase. It ended 0.34 Å rms from the pure Pbcn phase, with 1 atom over 0.7 Å from its sites, and 48% of the way to the polar phase."]}, "run_times": ["one phase's search with PET-MAD, and its r²SCAN+rVV10 relaxations in our DFT code, 20 runs (96 atoms): 166 to 1,876 s each on 8 vCPUs (AMD EPYC, Intel Xeon).", "tighter r²SCAN+rVV10 relaxations of the phases in our DFT code, 11 runs (96 atoms): 47 to 301 s each on 8 vCPUs (AMD EPYC, AMD EPYC 9755, Intel Xeon).", "r²SCAN+rVV10 single points in our DFT code, with a search for lower electronic states and Bader charges (96 atoms): 2,208 s on 8 vCPUs (Intel Xeon).", "the phases, bands and saddle relaxed again in r²SCAN, in our DFT code, with steps from PET-MAD (96 atoms): 944 s on 8 vCPUs (AMD EPYC).", "tighter r²SCAN relaxations of the phases in our DFT code (96 atoms): 267 s on 8 vCPUs (Intel Xeon).", "r²SCAN single points in our DFT code, with a search for lower electronic states (96 atoms): 277 s on 8 vCPUs (AMD EPYC).", "the phases, bands and saddle relaxed again in PBEsol, in our DFT code, with steps from PET-MAD (96 atoms): 681 s on 8 vCPUs (AMD EPYC).", "tighter PBEsol relaxations of the phases in our DFT code (96 atoms): 251 s on 8 vCPUs (Intel Xeon).", "PBEsol single points in our DFT code, with a search for lower electronic states (96 atoms): 91 s on 8 vCPUs (AMD EPYC).", "the phases, bands and saddle relaxed again in LDA, in our DFT code, with steps from PET-MAD (96 atoms): 2,841 s on 8 vCPUs (Intel Xeon).", "tighter LDA relaxations of the phases in our DFT code (96 atoms): 208 s on 8 vCPUs (Intel Xeon).", "LDA single points in our DFT code, with a search for lower electronic states (96 atoms): 92 s on 8 vCPUs (AMD EPYC).", "HSE06 single points in our DFT code, with a search for lower electronic states (96 atoms): 1,235 s on 16 vCPUs (AMD EPYC).", "r²SCAN+rVV10 single points in our DFT code, with a search for lower electronic states (96 atoms): 589 s on 8 vCPUs (Intel Xeon).", "HSE06 single points in our DFT code, with a search for lower electronic states, 2 runs (96 atoms): 18 to 111 s each on one H100."]}